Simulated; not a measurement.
{"formula": "HfPdIn", "space_group": "P-62m", "property": "electric field gradients and quadrupole couplings", "method": {"name": "r²SCAN", "program": "our DFT code", "known_error": "In our tests on 74 crystals, 83 quadrupole couplings of various elements lay typically 10% from the measured ones, and within 25% four times in five, though small ones can be far off."}, "notes": ["The gradients are for atoms at rest. Vzz is the tensor's principal value of largest size. A coupling is the size of eQVzz/h, for the isotope's tabulated quadrupole moment Q (Stone, IAEA, INDC(NDS)-0833, 2021). A site's number counts its element's sites in the structure's order.", "Spin–orbit coupling is left out, which can move the gradients at and beside Hf and In. In our tests it moved some heavy elements' by next to nothing, and Bi's in Bi₂Se₃ by over half."], "caution": "Some of these results are doubtful; see the notes after them.", "values": {"sites": {"Hf": {"Vzz_1e21_V_per_m2": 8.18, "asymmetry": 0.04, "isotope": "177Hf", "quadrupole_coupling_size_MHz": 666, "highest_NQR_line_MHz": 143}, "Pd1": {"Vzz_1e21_V_per_m2": 5.71, "asymmetry": 0.0, "isotope": "105Pd", "quadrupole_coupling_size_MHz": 91.1, "highest_NQR_line_MHz": 27.3}, "Pd2": {"Vzz_1e21_V_per_m2": 6.01, "asymmetry": 0.0, "isotope": "105Pd", "quadrupole_coupling_size_MHz": 95.9, "highest_NQR_line_MHz": 28.8}, "In": {"Vzz_1e21_V_per_m2": 5.93, "asymmetry": 0.65, "Vzz_axis": "along c", "isotope": "115In", "quadrupole_coupling_size_MHz": 111, "highest_NQR_line_MHz": 17.8}}}, "structure": {"cell": {"a": 7.489, "c": 3.529}, "sites": [["Hf", "3f", 0.3971, 0, 0], ["Pd", "1a", 0, 0, 0], ["Pd", "2d", "1/3", "2/3", 0.5], ["In", "3g", 0.7299, 0, 0.5]], "relaxed_in": "r²SCAN", "starting_structure": "a calculated one from the Alexandria database"}, "ground_state": {"method": "r²SCAN", "program": "our DFT code", "energy_above_hull_meV_per_atom": 9, "magnetic_order": "none"}, "notes_on_the_results": {"notes": ["By Löwdin's projections, In's p orbital along the axis of Vzz holds 0.80 electrons, and the two across it 0.88 each on average. These counts move charge from anions to cations, so they compare only between sites with like neighbours, and to about 0.03 electron. In our tests an imbalance of under 0.2 electron followed the gradient poorly.", "The gradient at Pd1 and Pd2 is what is left of large parts that cancel. In our repeats of gradients over 0.3 × 10²¹ V/m² that passed our other checks, our DFT code's and VASP's sizes differed by over a quarter at 3 of 36 sites of Pd and 12 of 55 of Pt.", "At Hf, Pd1 and Pd2, a coarser mesh of k-points may change the gradient by up to a quarter, or by 0.04 × 10²¹ V/m² where it is small.", "The remaining notes are on the crystal's structure and ground state.", "The crystal lies 9 meV per atom above another structure of this formula, one built by analogy with a form of HfPdGa, in space group P-62c."]}, "run_times": {"this_property": ["Our DFT code, r²SCAN single point with electric field gradients (9 atoms, 2,783 k-points): 16 s on 16 vCPUs (AMD EPYC).", "Our DFT code, r²SCAN single point with electric field gradients (9 atoms, 1,458 k-points): 1.9 min on 4 vCPUs (Intel Xeon).", "Our DFT code, r²SCAN single point (9 atoms, 686 k-points): 81 s on 4 vCPUs (Intel Xeon).", "Together these used 17 vCPU-minutes."]}}